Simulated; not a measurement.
{"material": "P6₃/mmc Zr(0001) on Pnnm PtGe₂(110)", "family": "joints between two conductors", "design": {"substrate": "PtGe2", "film": "Zr", "fit": 1}, "method": "One abrupt interface between two stoichiometric slabs in vacuum, at 0 K, with the film strained to the substrate. Indices are on the axes of each space group's standard setting. Each crystal was relaxed beforehand in r²SCAN+rVV10 in VASP. The learned potential PET-MAD ranked its faces and endings, and with D3 chose the arrangement, and but for magnetic metals and some other magnets set the film's thinning and inner displacements and each slab's far face, which DFT holds as they are. r²SCAN+rVV10 in our DFT code (PAW, 480 eV, dipole correction) relaxed up to 6 Å on each side of the interface, and the same atoms of each slab alone, for up to three pairs of endings. The values are those of the pair with the highest work of separation less the cost of its two cuts, which is the potential's less what the bare slabs gain in DFT.", "check_against_measurements": {"summary": "The works were compared with published values for 30 pairs. The 6 pairs of solid elements, whose values rest on estimated surface energies, were 0.27 J/m² off (root mean square), but the 24 of a metal on a carbide, nitride or boride, mostly measured as liquid drops and then raised by 28% (the median by which the solid metals' calculated surface energies exceed their liquids' measured surface tensions), were 1.3 J/m² too high on average, and their differences hardly beat predicting none (1.15 against 1.26 J/m²). The work functions of 41 faces, nearly all of elements, were 0.31 eV off, and 0.11 eV too low on average. Works between other compounds, and the distance, are unchecked. About a fifth of the library was added after this comparison: most of its magnets, ordered alloys and semimetals, every crystal of over 24 atoms, and those with Pr, Nd or a noble gas.", "properties": {"work of separation": {"bar": "missed, with an error in a change of 1.18 J/m², against a bar of 0.45 and 1.44 for predicting no change", "least_change_taken_as_resolved": "1.45 J/m²"}, "contact potential": {"bar": "missed, with an error in a change of 0.41 eV, against a bar of 0.30 and 0.82 for predicting no change", "least_change_taken_as_resolved": "0.45 eV"}}}, "warnings": ["Nothing tests how far the two crystals would react in time, or whether this interface could be grown. Other faces, endings or oxygen contents can give very different values."], "caution": "Some of these results are doubtful; see the notes after them.", "substrate": {"formula": "PtGe2", "space_group": "Pnnm", "lattice_lengths_A": [5.759, 6.216, 2.939], "face": "(110)", "cells_in_the_ending": 1, "outer_planes_before_relaxing": "Ge, Ge at 1.1 Å, Pt₂ at 1.9 Å, Ge at 2.8 Å", "on_the_relaxed_bare_face": "each element's outermost atom lies at a depth of 0.0 Å for Ge and 1.3 Å for Pt", "bare_work_function_eV": 4.42}, "film": {"formula": "Zr", "space_group": "P6_3/mmc", "lattice_lengths_A": [3.236, 3.236, 5.14], "face": "(0001)", "cells_in_the_ending": 1, "outer_planes_before_relaxing": "Zr, Zr at 2.6 Å", "note": "The lattice lengths are the unstrained crystal's, and the bare levels the strained film's.", "bare_work_function_eV": 4.24}, "fit": "5 cells of Zr(0001) on 2 of PtGe₂(110), with [1-100] along [001], in 49.8 Å² and 61 atoms; the film is strained by +4.9% and +4.7% in the plane and −3.3% along its normal", "values": {"work_of_separation_J_per_m2": 3.41, "shortest_distance_across_A": 2.66, "contact_potential_eV": -0.18}, "standard_errors": {}, "definitions": {"work_of_separation_J_per_m2": "The energy to part the interface into two relaxed slabs, with the film still strained.", "shortest_distance_across_A": "The shortest distance between an atom of the substrate and one of the film.", "contact_potential_eV": "The film's work function less the substrate's, on the bare faces that join."}, "search": ["the learned potential PET-MAD, with D3's dispersion, relaxed 32 placings, and has a work of separation of 3.46 J/m² for this one", "PtGe₂ ends, before relaxing and in one cell of its face, in Ge, Ge at 1.1 Å, Pt₂ at 1.9 Å, Ge at 2.8 Å", "Zr ends, before relaxing and in one cell of its face, in Zr, Zr at 2.6 Å"], "other_endings": [], "bonding": "shortest distance across 2.66 Å (Zr–Ge, the film's atom first); contacts within 1.17 times their covalent radii and 0.7 Å of both atoms' shortest: Zr–Ge 28.1 per nm² at 2.66–3.05 Å, Zr–Pt 14.1 per nm² at 2.89–3.43 Å", "structure": {"cell_A": [[-5.877, 0.0, 0.0], [-2.939, -8.474, 0.0], [0.0, 0.0, 35.84]], "symbols": "Ge Ge Pt Pt Ge Ge Ge Ge Pt Pt Ge Ge Ge Ge Pt Pt Ge Ge Ge Ge Pt Pt Ge Ge Ge Ge Pt Pt Ge Ge Ge Ge Pt Pt Ge Ge Zr Zr Zr Zr Zr Zr Zr Zr Zr Zr Zr Zr Zr Zr Zr Zr Zr Zr Zr Zr Zr Zr Zr Zr Zr", "substrate_atoms": 36, "positions_from_the_learned_potential_A": [[-5.88, -3.14, 6.53], [-4.41, -7.28, 7.27], [-5.88, -0.74, 7.95], [-4.41, -4.92, 7.95], [-4.41, -2.56, 8.9], [-5.88, -5.61, 9.87], [-5.88, -8.07, 10.19], [-4.41, -2.68, 11.37], [-5.88, -4.56, 12.15], [-4.41, -0.32, 12.15], [-4.41, -6.43, 12.97], [-5.89, -1.03, 14.15], [-5.72, -3.51, 14.45], [-4.31, -6.51, 15.48], [-5.88, -8.3, 16.39], [-4.15, -4.34, 17.35], [-2.89, -2.1, 17.43], [-6.11, -5.98, 17.56], [-2.94, -3.14, 6.53], [-7.35, -7.28, 7.27], [-2.94, -0.74, 7.95], [-7.34, -4.92, 7.95], [-1.47, -2.56, 8.9], [-2.94, -5.61, 9.87], [-2.94, -8.07, 10.19], [-1.47, -2.68, 11.37], [-2.94, -4.56, 12.15], [-1.47, -0.32, 12.15], [-7.33, -6.46, 12.87], [-2.94, -1.0, 14.17], [-3.13, -3.49, 14.45], [-7.41, -6.56, 15.3], [-2.92, -8.4, 16.41], [-1.5, -4.14, 16.18], [-5.93, -2.29, 17.32], [-3.05, -6.47, 18.1], [-4.52, -5.97, 29.31], [-5.49, -4.27, 26.96], [-4.51, -5.96, 24.41], [-5.6, -4.17, 22.1], [-4.76, -5.85, 19.98], [-7.45, -7.67, 29.31], [-2.55, -5.97, 26.96], [-7.44, -7.66, 24.41], [-2.31, -5.99, 21.83], [-7.1, -8.07, 19.15], [-4.52, -2.58, 29.31], [-5.49, -0.89, 26.96], [-4.51, -2.57, 24.41], [-5.62, -0.7, 21.9], [-4.54, -2.62, 19.75], [-1.58, -0.89, 29.31], [-5.49, -7.66, 26.96], [-1.57, -0.88, 24.41], [-5.64, -7.92, 21.94], [-1.3, -0.58, 19.2], [-1.58, -4.28, 29.31], [-2.55, -2.58, 26.96], [-1.57, -4.27, 24.41], [-2.42, -2.59, 21.87], [-1.58, -4.11, 19.14]], "relaxed_positions_A": [[-5.88, -3.14, 6.53], [-4.41, -7.28, 7.27], [-5.88, -0.74, 7.95], [-4.41, -4.92, 7.95], [-4.41, -2.56, 8.9], [-5.88, -5.61, 9.87], [-5.88, -8.07, 10.19], [-4.41, -2.68, 11.37], [-5.88, -4.56, 12.15], [-4.41, -0.32, 12.15], [-4.4, -6.43, 12.94], [-5.87, -1.0, 14.15], [-5.72, -3.49, 14.43], [-4.41, -6.49, 15.42], [-5.95, -8.26, 16.36], [-4.3, -4.25, 16.83], [-3.23, -1.97, 17.57], [-6.14, -6.02, 17.65], [-2.94, -3.14, 6.53], [-7.35, -7.28, 7.27], [-2.94, -0.74, 7.95], [-7.34, -4.92, 7.95], [-1.47, -2.56, 8.9], [-2.94, -5.61, 9.87], [-2.94, -8.07, 10.19], [-1.47, -2.68, 11.37], [-2.94, -4.56, 12.15], [-1.47, -0.32, 12.15], [-7.34, -6.45, 12.86], [-2.95, -0.99, 14.17], [-3.01, -3.49, 14.47], [-7.42, -6.55, 15.27], [-3.01, -8.31, 16.36], [-1.39, -4.2, 16.19], [-6.26, -2.14, 17.34], [-3.18, -6.28, 17.96], [-4.78, -5.84, 29.27], [-5.75, -4.14, 26.92], [-4.77, -5.83, 24.36], [-5.87, -4.05, 22.05], [-4.83, -5.67, 19.95], [-7.72, -7.53, 29.27], [-2.81, -5.84, 26.92], [-7.71, -7.53, 24.36], [-2.57, -5.83, 21.85], [-7.37, -8.09, 19.09], [-4.78, -2.45, 29.27], [-5.75, -0.75, 26.92], [-4.77, -2.44, 24.36], [-5.92, -0.55, 21.87], [-4.82, -2.53, 19.75], [-1.84, -0.76, 29.27], [-5.75, -7.53, 26.92], [-1.83, -0.75, 24.36], [-5.9, -7.78, 21.9], [-1.54, -0.22, 19.07], [-1.84, -4.14, 29.27], [-2.81, -2.45, 26.92], [-1.83, -4.14, 24.36], [-2.67, -2.45, 21.83], [-1.7, -4.05, 19.06]], "largest_force_eV_per_A": 0.051}, "notes_on_the_results": {"warnings": ["The joined cell has rearranged, moving an atom of Ge in PtGe₂ by 1.4 Å, and another search could end elsewhere."]}, "run_times": ["structure search with the learned potential PET-MAD and D3 (61 atoms): 112 s on 16 vCPUs (AMD EPYC).", "r²SCAN+rVV10 relaxation of a slab in our DFT code, 3 runs (25 to 61 atoms): 38 to 340 s each on 16 vCPUs (AMD EPYC).", "r²SCAN+rVV10 single point of a slab in our DFT code, 3 runs (25 to 61 atoms): 25 to 142 s each on 16 vCPUs (AMD EPYC, Intel Xeon)."]}